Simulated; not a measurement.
{"formula": "Bi8Se7", "space_group": "P-3m1", "property": "surface energy and work function", "of": {"face": "(0 0 0 1)", "terminations": ["Se, with Bi at 1.49 Å, Se at 3.40 Å, Bi at 5.25 Å, Se at 6.78 Å, Bi at 9.40 Å, Bi at 11.14 Å, Se at 13.77 Å, Bi at 15.29 Å, Se at 17.16 Å, Bi at 19.02 Å, Se at 20.54 Å, Bi at 23.16 Å, Bi at 24.90 Å, Se at 27.52 Å, Bi at 29.04 Å, Se at 30.91 Å, Bi at 32.78 Å, Se at 34.30 Å and Bi at 36.92 Å beneath it as cut", "Se, with Bi at 1.50 Å, Se at 3.40 Å, Bi at 5.25 Å, Se at 6.78 Å, Bi at 9.40 Å, Bi at 11.14 Å, Se at 13.77 Å, Bi at 15.29 Å, Se at 17.16 Å, Bi at 19.03 Å, Se at 20.55 Å, Bi at 23.17 Å, Bi at 24.92 Å, Se at 27.53 Å, Bi at 29.06 Å, Se at 30.92 Å, Bi at 32.82 Å, Se at 34.32 Å, Se at 37.03 Å, Bi at 38.53 Å, Se at 40.43 Å, Bi at 42.28 Å, Se at 43.81 Å, Bi at 46.43 Å, Bi at 48.17 Å, Se at 50.80 Å, Bi at 52.32 Å, Se at 54.19 Å, Bi at 56.05 Å, Se at 57.58 Å, Bi at 60.19 Å, Bi at 61.93 Å, Se at 64.55 Å, Bi at 66.07 Å, Se at 67.94 Å, Bi at 69.81 Å, Se at 71.33 Å and Bi at 73.95 Å beneath it as cut"]}, "method": {"name": "r²SCAN+rVV10 on a slab", "program": "dft", "known_error": "In our r²SCAN tests, work functions were 0.2 eV too low on average and up to 0.7 (37 faces of 16 crystals), and five elements' mean surface energies within 21% of measurement; compounds' are untested."}, "notes": ["The surface stress is rough: in our test on one face of a metal, it went from 0.8 to 1.9 N/m with the mesh and the thickness.", "Layers, chains or molecules can stay where the learned potential left them, with forces under the limit, so the outer atoms' moves are unsure.", "The cut breaks no bond between nearest neighbours.", "The slab's two sides differ, so its energy and stress are their means, and any pair of numbers is in the order of the terminations.", "The slab is bare and stoichiometric. A learned potential (PET-OMat) chose its cut and starting positions, from which r²SCAN+rVV10 relaxed it, with its middle held. A reconstruction may have been missed, and no other thickness was tried.", "The values leave out spin–orbit coupling."], "caution": "The crystal's structure or ground state is in some doubt; see the notes after the results.", "structure": {"cell": {"a": 4.237, "c": 87.811}, "sites": [["Bi", "2c", 0, 0, 0.0685], ["Bi", "2c", 0, 0, 0.1356], ["Bi", "2c", 0, 0, 0.3333], ["Bi", "2c", 0, 0, 0.4004], ["Bi", "2d", "1/3", "2/3", 0.0213], ["Bi", "2d", "1/3", "2/3", 0.0883], ["Bi", "2d", "1/3", "2/3", 0.2861], ["Bi", "2d", "1/3", "2/3", 0.3532], ["Bi", "2d", "1/3", "2/3", 0.4901], ["Bi", "2d", "1/3", "2/3", 0.5571], ["Bi", "2d", "1/3", "2/3", 0.7567], ["Bi", "2d", "1/3", "2/3", 0.8216], ["Se", "1a", 0, 0, 0], ["Se", "2c", 0, 0, 0.1954], ["Se", "2c", 0, 0, 0.265], ["Se", "2c", 0, 0, 0.4603], ["Se", "2d", "1/3", "2/3", 0.1567], ["Se", "2d", "1/3", "2/3", 0.2263], ["Se", "2d", "1/3", "2/3", 0.4217], ["Se", "2d", "1/3", "2/3", 0.6169], ["Se", "2d", "1/3", "2/3", 0.6964], ["Se", "2d", "1/3", "2/3", 0.8819], ["Se", "2d", "1/3", "2/3", 0.9614]], "relaxed_in": "r²SCAN+rVV10", "starting_structure": "a calculated one from the Materials Project", "slab": {"atoms": 45, "thickness_A": 87.8, "surface_cell": {"a": 4.24, "b": 4.24, "gamma": 120.0}}}, "values": {"mean_surface_energy_J_per_m2": 0.15, "cleavage_energy_meV_per_A2": 19.3, "work_function_eV": [4.96, 4.96], "mean_tensile_surface_stress_averaged_over_directions_N_per_m": 0.2, "outer_atoms_move_out_from_slab_middle_A": [{"Se": 0.0}, {"Se": 0.0}]}, "ground_state": {"method": "r²SCAN+rVV10", "program": "dft", "energy_above_hull_meV_per_atom": 6, "magnetic_order": "none"}, "notes_on_the_results": {"notes": ["Another cut of this face gives 0.21 J/m², as the mean of its two sides.", "The remaining notes are on the crystal's structure and ground state.", "The ground state's bands, in r²SCAN+rVV10, touch or overlap only slightly, and that functional can close a real gap."]}, "run_times": {"this_property": ["The learned potential PET-OMat, first guess at the structure, which DFT may not use (45 atoms): 11 s on 4 vCPUs (Intel Xeon).", "The learned potential PET-OMat, screening and relaxations of candidate slabs (at most 112 atoms, 1 face): 2.4 min on 16 vCPUs (AMD EPYC).", "r²SCAN+rVV10 relaxation in a fixed cell, 2 runs (45 atoms, 81 k-points, cell with vacuum): 82 s (4 steps) and 2.0 min (7 steps) on 16 vCPUs (AMD EPYC).", "r²SCAN+rVV10 single point, 3 runs (45 atoms, 169 k-points): from 50 s to 1.9 min (cell with vacuum) on 16 vCPUs (AMD EPYC), summing to 4.2 min.", "Together these used 2.7 vCPU-hours.", "These runs were for 2 cuts of its faces together."]}}